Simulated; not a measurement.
{"material": "amorphous Hf₈₈Al₁₂ oxynitride with 41% N", "nominal_atomic_percent": {"Al": 4.6, "Hf": 33.72, "N": 25.29, "O": 36.39}, "how_its_cells_were_made": "The learned potential PET-MAD-S 1.6 cooled 6 melts of about 100 atoms (starting temperature 4400 to 4500 K) at 97 to 290 K/ps, with its pressure corrected to DFT's, to 45% of their starting temperature, and then to 300 K in a few ps. VASP, in r²SCAN+rVV10 without spin, then relaxed each glass's atoms and volume at 0 K. Springs kept the hot anions from pairing. So fast a quench leaves more disorder than a real glass has, and the composition may really crystallise or unmix.", "cell": "Number 1 of 6. One cell's values scatter about the glass's.", "atoms_in_the_cell": {"Al": 5, "Hf": 33, "N": 25, "O": 36}, "structure": {"method": "A learned potential's quench, last relaxed in r²SCAN+rVV10 by our DFT code.", "cubic_cell_side_angstrom": 10.699, "positions_angstrom": {"Al": [[9.43, 4.63, 3.67], [3.75, 9.08, 9.7], [5.18, 8.53, 6.63], [4.57, 3.84, 9.86], [3.88, 3.93, 7.02]], "Hf": [[0.15, 9.85, 7.36], [8.72, 1.3, 5.93], [9.39, 1.11, 9.48], [3.51, 0.65, 6.47], [0.39, 10.08, 1.43], [2.18, 1.58, 9.36], [3.77, 2.63, 3.87], [5.74, 10.61, 3.96], [0.33, 4.48, 9.1], [6.8, 6.99, 4.08], [3.88, 7.29, 1.61], [5.42, 0.82, 9.08], [0.78, 3.88, 6.09], [8.35, 1.46, 2.32], [2.41, 9.08, 4.66], [9.08, 7.22, 1.17], [6.43, 9.23, 0.67], [6.6, 3.3, 4.86], [6.28, 4.67, 1.84], [7.66, 9.35, 8.25], [8.89, 9.28, 3.81], [3.39, 10.57, 1.55], [8.83, 6.71, 8.82], [2.12, 3.85, 1.41], [10.14, 6.85, 6.01], [1.21, 7.37, 10.41], [5.59, 6.69, 9.09], [4.0, 5.72, 4.51], [9.26, 4.1, 0.84], [0.84, 6.54, 2.99], [0.9, 1.1, 4.29], [7.48, 3.59, 8.44], [2.38, 6.95, 7.57]], "N": [[4.06, 7.91, 8.11], [2.06, 6.08, 1.28], [7.52, 2.81, 6.65], [4.77, 4.04, 5.43], [10.11, 6.04, 10.23], [9.97, 5.59, 2.15], [0.5, 0.55, 8.86], [9.2, 3.18, 9.41], [4.79, 10.45, 10.63], [10.45, 8.28, 2.71], [3.22, 2.98, 10.67], [4.22, 9.63, 5.4], [2.55, 8.75, 0.51], [1.9, 10.2, 3.08], [10.35, 2.35, 5.42], [1.66, 10.58, 5.94], [7.72, 8.04, 10.01], [7.59, 4.93, 3.98], [5.26, 6.2, 2.88], [7.48, 1.31, 4.25], [5.03, 7.79, 10.68], [10.21, 5.28, 7.37], [9.39, 8.17, 7.53], [8.91, 0.19, 7.68], [0.2, 5.3, 4.67]], "O": [[5.99, 2.75, 9.5], [1.9, 2.3, 2.87], [1.81, 0.66, 0.52], [4.54, 4.88, 8.39], [7.79, 5.54, 0.8], [1.24, 7.79, 5.96], [10.36, 8.64, 0.18], [2.64, 5.2, 6.37], [1.3, 8.35, 8.54], [4.95, 1.43, 5.2], [5.82, 10.26, 7.53], [5.25, 7.06, 5.46], [0.51, 3.54, 0.3], [2.75, 7.25, 3.72], [6.56, 7.79, 7.54], [9.8, 10.08, 5.38], [9.59, 3.1, 2.7], [6.94, 9.09, 4.64], [3.05, 4.47, 3.23], [3.95, 2.27, 7.85], [8.77, 7.38, 4.7], [5.18, 5.1, 0.19], [4.78, 9.11, 2.38], [9.52, 0.61, 0.71], [3.34, 0.0, 8.57], [1.47, 3.19, 8.03], [10.01, 0.32, 3.05], [7.26, 0.06, 9.8], [7.24, 5.51, 8.5], [1.94, 5.85, 9.14], [4.45, 1.01, 2.76], [7.55, 7.95, 2.3], [2.43, 2.37, 5.47], [5.54, 3.24, 3.01], [7.55, 2.96, 1.21], [7.17, 10.46, 2.2]]}}, "density": {"method": "The volume that VASP's r²SCAN+rVV10 gave after the learned potential's quench.", "known_error": "It was 4% from the measured density (root mean square) in 45 oxide glasses and dense films.", "g_per_cm3": 9.43}, "thermal_conductivity": {"method": "Calculated by the harmonic theory of Allen and Feldman, in r²SCAN+rVV10 without spin, by our plane-wave PAW DFT code. That relaxed the cell's atoms again at its volume, to 0.003 eV/Å, and found its force constants by perturbation theory, at 500 eV and Γ. They were interpolated to 4×4×4 wavevectors, with the long-ranged forces of the Born charges. A mode's diffusivity sums its couplings to the others by the heat flux, and we gave that sum's delta function a Gaussian's standard deviation of 1.2 meV, which is four spacings of the lower half of the modes. The modes have Bose–Einstein statistics, and the structure is frozen at every temperature. Anharmonicity, the long free paths of sound waves, any electrons' heat and a film's interfaces are left out.", "known_error": "It usually reads low, and it failed its check on films. For about 55 bulk oxide glasses at room temperature, it gave a median 0.8 of the measured value, and 0.65 to 1.1 for eight in ten. About a quarter of those were measured as diffusivities, which we multiplied by our own heat capacities. For 19 oxide and nitride films the median was 0.8 too, but that range was 0.5 to 1.6, and it predicted the changes between one laboratory's films no better than assuming none. In–Zn and In–Ga–Zn oxides read 0.45 to 0.75, and no oxide of Hf or Zr could be checked. Other temperatures are nearly unchecked, and the cold values can be much lower still, as Si₃N₄'s was at 100 K.", "at_300_k_w_per_m_k": 0.825, "along_x_y_and_z_at_300_k_w_per_m_k": [0.794, 0.864, 0.817], "by_temperature_w_per_m_k": {"100 K": 0.407, "150 K": 0.553, "200 K": 0.67, "250 K": 0.759, "300 K": 0.825, "400 K": 0.91, "500 K": 0.958, "600 K": 0.987}}, "dielectric_response": {"method": "Perturbation theory in r²SCAN+rVV10 by our DFT code, on a shifted 2×2×2 mesh, with the ions' part from the harmonic modes at Γ. One soft mode can dominate that part in a cell.", "known_error": "These weren't themselves checked against measurements. In 356 oxide cells both constants were a median 2% above those of a method in VASP, whose static constant erred by about 25% against measured oxides. That one was 1.6 to 1.8 times too high for five of nine films with much La or Zr, and only 0.4 to 0.6 of the four highest measured constants, those of Nb₂O₅, SrTa₂O₆, LaLuO₃ and a bismuth borate.", "electronic_dielectric_constant": 5.52, "static_dielectric_constant": 21.9, "mean_born_charges_e": {"Al": 3.01, "Hf": 4.81, "N": -3.18, "O": -2.62}}, "notes_on_the_results": {"remarks": ["2 of the 6 melts showed Bragg peaks at first, and ended amorphous only when cooled again, faster."]}, "run_times": ["r²SCAN+rVV10 relaxation, perturbation theory with a field and Allen–Feldman sums in our DFT code (99 atoms): 1,056 s on 16 vCPUs (AMD EPYC)."]}